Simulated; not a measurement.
{"formula": "Ge3As2Te6", "space_group": "R3m", "property": "orbital make-up of the electronic states", "method": {"name": "r²SCAN+rVV10, with Löwdin's projections of the states", "program": "our DFT code", "known_error": "In our tests on 61 crystals, our DFT code and VASP agreed within 0.05 eV on a centre and 1 point on a share nine times in ten, but another choice of orbitals often changes a share by 10 to 60% of itself, and typically moves a centre by 0.1 eV, or by 0.3 for an early metal's d and 0.7 for a metal's p."}, "notes": ["Our DFT code projects the states on free atoms' orbitals, made orthogonal by Löwdin's method, and our own script averages over energy, so counts and shares are approximate.", "A shell's centre is the mean energy of the middle 80% of its filled states, over all its element's atoms, and its marks are the means around their 10% and 90% points. Its count includes its share of the bonds, so a formally empty shell has one too.", "Energies are from the Fermi level, and states are counted down to −17 eV. A shell may have gaps between its marks, so its centre is a mean and needn't be a level. Weight in a distant band can pull a mark far out, and the centre too.", "Densities of states are of both spins, and are converged to about 5%, except beside narrow peaks and in dips. Those at the Fermi level are averaged over about 0.1 eV, so beside a steep edge they take in its tail.", "The rest of the states lies in shells that aren't named, such as most elements' outer s, or in no orbital, as between the atoms.", "These states are calculated without spin–orbit coupling, which would split Te 5p."], "structure": {"cell": {"a": 4.1, "c": 62.439}, "sites": [["Ge", "3a", 0, 0, 0], ["Ge", "3a", 0, 0, 0.0969], ["Ge", "3a", 0, 0, 0.2733], ["As", "3a", 0, 0, 0.5476], ["As", "3a", 0, 0, 0.823], ["Te", "3a", 0, 0, 0.1855], ["Te", "3a", 0, 0, 0.3565], ["Te", "3a", 0, 0, 0.4644], ["Te", "3a", 0, 0, 0.6303], ["Te", "3a", 0, 0, 0.7403], ["Te", "3a", 0, 0, 0.9065]], "relaxed_in": "r²SCAN+rVV10", "starting_structure": "a calculated one from the Alexandria database"}, "values": {"filled_shells": {"Ge 4s": {"electrons_per_atom": 1.8, "centre_eV": -7.78, "lower_mark_eV": -12.0, "upper_mark_eV": -1.6}, "Ge 4p": {"electrons_per_atom": 2.3, "centre_eV": -4.03, "lower_mark_eV": -10.9, "upper_mark_eV": -1.5}, "As 4s": {"electrons_per_atom": 1.9, "centre_eV": -11.12, "lower_mark_eV": -14.0, "upper_mark_eV": -3.8}, "As 4p": {"electrons_per_atom": 3.1, "centre_eV": -4.37, "lower_mark_eV": -9.5, "upper_mark_eV": -2.0}, "Te 5s": {"electrons_per_atom": 1.8, "centre_eV": -11.58, "lower_mark_eV": -13.4, "upper_mark_eV": -6.6}, "Te 5p": {"electrons_per_atom": 4.0, "centre_eV": -3.27, "lower_mark_eV": -7.2, "upper_mark_eV": -1.1}}, "states_at_the_fermi_level_per_eV_per_atom": 0.077, "mean_states_per_eV_per_atom_in_ranges_from_the_fermi_level": {"−1.5 to 0 eV": 0.39, "−0.3 to 0 eV": 0.11, "0 to 0.3 eV": 0.088, "0 to 1.5 eV": 0.4}, "shares_at_the_fermi_level_percent": {"Te 5p": 47, "As 4p": 25, "Ge 4p": 12, "Ge 4s": 9, "Te 5s": 4, "As 4s": 1, "the rest": 3}, "states_at_the_fermi_level_per_eV_per_atom_of_its_element": {"Ge 4s": 0.025, "Ge 4p": 0.034, "As 4s": 0.003, "As 4p": 0.11, "Te 5s": 0.005, "Te 5p": 0.066}}, "ground_state": {"method": "r²SCAN+rVV10", "program": "our DFT code", "energy_above_hull_meV_per_atom": 21, "magnetic_order": "none"}, "notes_on_the_results": {"notes": ["Within 1.5 eV of the Fermi level the density of states, per eV and atom and averaged over about 0.1 eV, is highest (0.73) at +0.80 eV. It stays above half of that from +0.38 to +1.18 eV. Within 1.5 eV of the Fermi level it is lowest (0.066) at +0.10 eV.", "The remaining notes are on the crystal's structure and ground state.", "Spin–orbit coupling takes the ground state's density of states at the Fermi level from 0.08 to 0.05 per eV per atom."]}, "run_times": {"this_property": ["Our DFT code, r²SCAN+rVV10 single point with density of states (11 atoms, 10×10×10 k-mesh, 19×19×19 k-mesh for the density of states): 3.0 min on 16 vCPUs (AMD EPYC)."]}}